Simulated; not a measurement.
{"formula": "Ba8CuIn2", "space_group": "C2/m", "property": "magnetic moments under pressure", "method": {"name": "r²SCAN, from cells of slightly less and more volume with the shape and atoms relaxed, at 0 K", "program": "dft", "known_error": "In our tests of r²SCAN on three strongly magnetic metals, the net moment's fall with pressure was within 12% of the measured one in two of them, but three times too small in YFe₂, and in 29 crystals whose d ln m/d ln V was 1 or more, another meta-GGA found no magnetic order in half, and typically differed by a factor of two in the rest."}, "caution": "The crystal's structure or ground state is in some doubt; see the notes after the results.", "values": {"log_moment_slope_with_log_volume": 1.32, "hydrostatic_bulk_modulus_GPa": 13.4}, "structure": {"cell": {"a": 21.141, "b": 5.999, "c": 8.191, "beta": 107.4}, "sites": [["Ba", "4i", 0.0981, 0, 0.4294], ["Ba", "4i", 0.1568, 0, 0.9574], ["Ba", "4i", 0.2918, 0, 0.7052], ["Ba", "4i", 0.4725, 0, 0.2044], ["Cu", "2a", 0, 0, 0], ["In", "4i", 0.3163, 0, 0.2934]], "relaxed_in": "r²SCAN", "starting_structure": "a calculated one from the Alexandria database"}, "ground_state": {"method": "r²SCAN", "program": "dft", "energy_above_hull_meV_per_atom": 38, "magnetic_order": "antiferromagnetic"}, "notes_on_the_results": {"notes": ["With 2% less and more volume (steps of 0.02 in ln V), and the shape and atoms relaxed, in the same magnetic order, the pressure changes by +0.28 and −0.26 GPa, which is a bulk modulus of 13.4 GPa. Each 1% of volume changes a by 0.42%, b by 0.14% and c by 0.38%, and the angles too.", "The integral of the spin density's size, which is 0.22 μB per atom, changes by −2.63% when squeezed and by +2.63% when stretched, so d ln m/d ln V is 1.32.", "The remaining notes are on the crystal's structure and ground state.", "Only some starts reach its moments, and DFT often gives such a metal moments that the real one lacks, so this one's may not be real."]}, "run_times": {"this_property": ["r²SCAN relaxation in a fixed cell, 7 runs (11 atoms, 200 k-points, spin-polarised): from 98 s (1 step) to 5.1 min (4 steps) on 16 vCPUs (AMD EPYC), summing to 21 min."]}}